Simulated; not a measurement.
{"formula": "CuGaO2", "space_group": "Pna2_1", "property": "pair of antisites", "of": {"defect": "Cu and Ga on each other's sites", "charge": 0}, "method": {"name": "r²SCAN supercell, relaxed in a fixed cell", "program": "dft", "known_error": "It wasn't checked against measurement; in our tests larger cells changed it by up to 0.52 eV, and may change it by more where the two atoms aren't neighbours or leave their sites."}, "notes": ["Two nearby atoms of unlike elements, from among Cu and Ga, were exchanged in a supercell of 64 atoms that repeats every 10.1 Å, and all atoms were relaxed in the fixed cell.", "Only the neutral defect was calculated, though in a crystal with a gap a charged one may cost less.", "The remaining notes are on the crystal's structure and ground state.", "r²SCAN binds monovalent Cu in oxides too weakly against divalent Cu and the metal, by about 0.1 eV for each Cu atom in our test against measurement. So it makes Cu₂O unstable against CuO and Cu, though the real one is stable.", "r²SCAN puts Cu's and Ag's filled d levels too high, so such a compound's gap is typically 0.8 to 1.5 eV too narrow, and can close."], "values": {"energy_to_exchange_two_nearby_atoms_eV": 0.5}, "structure": {"cell": {"a": 5.5, "b": 6.618, "c": 5.236}, "sites": [["Cu", "4a", 0.0133, 0.1201, 0], ["Ga", "4a", 0.0799, 0.6229, -0.0384], ["O", "4a", 0.0584, 0.6032, 0.6083], ["O", "4a", 0.1001, 0.1548, 0.5669]], "relaxed_in": "r²SCAN", "starting_structure": "a calculated one from the Materials Project"}, "ground_state": {"method": "r²SCAN", "program": "dft", "energy_above_hull_meV_per_atom": 174, "magnetic_order": "none"}, "notes_on_the_results": {"notes": ["The cheapest pair is Cu–Ga (3.29 Å), whose exchange takes 0.50 eV.", "The mean distance to the atoms that were nearest to each site goes from 1.96 to 1.89 Å with Ga on Cu's site (2 O) and from 1.85 to 2.18 Å with Cu on Ga's site (4 O, which end at 1.95 to 2.65 Å). Those atoms are each site's nearest before the swap, and needn't be so afterwards. The distances that shorten by 0.4 Å or more, to under 3.6 Å, are 3 Cu–O from 2.39 to 1.89 Å, 4 Cu–Cu from 3.28 to 2.54 Å, 2 Ga–O from 2.38 to 1.87 Å, 2 Cu–Cu from 3.07 to 2.63 Å, 1 Cu–Cu from 3.60 to 2.68 Å, 2 Cu–Cu from 3.24 to 2.76 Å and 29 more, which may include new bonds. In all, 6 Cu and 1 O move by 0.6 to 1.0 Å.", "The crystal's gap in r²SCAN is 0.55 eV, and the swap leaves 8.0 electrons in it, about 0.2 eV above the valence band. Further filled levels lie up to about 0.1 eV above the valence band.", "One Cu lies 5.5 Å away, about as far as the supercell reaches, yet its bond to one O, which is 4.0 Å from the defect, goes from 2.33 to 2.11 Å. So the distortion may be that of the defect and its copies together, and a lone one's may differ. A learned potential (PET-OMat) gave DFT its first guesses. It also pushed the atoms around this pair to look for other minima, and the lowest that it reached in that way led DFT to the form that counts. Also relaxed: Cu–Ga (3.29 Å) from its first guess, 0.11 eV higher; Cu–Ga (2.88 Å) from a pushed guess, 0.18 eV higher; Cu–Ga (2.88 Å) from its first guess, 0.21 eV higher; Cu–Ga (3.00 Å) from a pushed guess, 0.21 eV higher; Cu–Ga (3.00 Å) from its first guess, 0.23 eV higher.", "The remaining notes are on the crystal's structure and ground state.", "The crystal lies 174 meV per atom above another structure of this formula, one from the Materials Project in space group R-3m."]}, "run_times": {"this_property": ["The learned potential PET-OMat, relaxations of a supercell with an antisite pair (64 atoms, 3 defect positions): 99 s on 16 vCPUs (AMD EPYC).", "r²SCAN relaxation in a fixed cell, 7 runs (64 atoms, 16 k-points): from 63 s (7 steps) to 1.9 min (12 steps) on 16 vCPUs (AMD EPYC), summing to 9.0 min.", "r²SCAN single point, 14 runs (64 atoms): from 54 s (16 k-points, spin-polarised) to 2.0 min (72 k-points) on 16 vCPUs (AMD EPYC), summing to 16 min.", "r²SCAN single point, 2 runs (16 atoms): 15 s (64 k-points) and 35 s (288 k-points) on 4 vCPUs (AMD EPYC).", "Together these used 7.2 vCPU-hours.", "Its runs, timed or not, include those on the perfect crystal."]}}